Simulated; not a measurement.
{"formula": "Ca2Ni2In", "space_group": "Cmmm", "property": "relaxed structure and formation energy", "method": {"name": "r²SCAN", "program": "dft", "known_error": "On magnetic metals in our tests, it missed measured formation enthalpies by 0.08 eV per atom and volumes by 2% on average. Its competing phases and elements may have used any of our builds. Put on one zero, their energies agreed within 0.13 meV per atom in nine of ten, but about one magnetic run in fifty ended in another state."}, "notes": ["A learned potential took the relaxation's first steps, and DFT finished it. No distortion of lower symmetry was looked for, except any that an order of spins or orbitals brings, so the crystal may be unstable against one.", "The hull is built from a list of measured and predicted phases of these elements, in the same method. Most of those were relaxed by a learned potential and then loosely by DFT, which in a few left the potential's cell as it was.", "In our tests the cohesive energies of 22 transition metals missed by 0.4 eV per atom on average, and a compound carries its elements' errors in proportion.", "The states at the Fermi level are averaged over about 0.1 eV.", "The formation energy is relative to fcc Ca, ferromagnetic fcc Ni and tetragonal In."], "caution": "Some of these results are doubtful; see the notes after them.", "structure": {"cell": {"a": 3.89, "b": 13.334, "c": 4.123}, "sites": [["Ca", "4i", 0, 0.138, 0], ["Ni", "4j", 0, 0.2978, 0.5], ["In", "2c", 0.5, 0, 0.5]], "relaxed_in": "r²SCAN", "before_relaxation": {"source": "a calculated one from the Alexandria database", "space_group": "Cmmm", "cell": {"a": 3.958, "b": 13.471, "c": 4.101}, "sites": [["Ca", "4i", 0, 0.1387, 0], ["Ni", "4j", 0, 0.2992, 0.5], ["In", "2c", 0.5, 0, 0.5]]}}, "values": {"formation_energy_eV_per_atom": -0.239, "energy_above_hull_meV_per_atom": 72, "cohesive_energy_eV_per_atom": 3.41, "band_gap_eV": 0.0, "states_at_fermi_level_per_eV_per_atom": 0.64, "unenhanced_sommerfeld_coefficient_mJ_per_K2_per_mol_of_atoms": 1.51, "density_g_per_cm3": 4.85, "volume_Å3_per_atom": 21.39, "magnetic_order": "ferromagnetic", "kind_of_order_is_decided_in_this_method": false, "net_moment_μB_per_formula_unit": 0.18, "dimensions_of_bonding": 3, "is_polar": false, "nearest_neighbours_Å": {"Ni–Ni": 2.33, "Ni–In": 2.7, "Ca–Ni": 2.96}, "neighbours": {"Ca": "6 Ni at 2.96 Å, 4 In at 3.38 Å and 3 Ca (2 at 3.57 and 1 at 3.68 Å)", "Ni": "2 Ni at 2.33 Å (114° apart), 1 In at 2.70 Å and 6 Ca at 2.96 Å", "In": "2 Ni at 2.70 Å (180° apart) and 8 Ca at 3.38 Å"}, "shortest_distances_of_other_pairs_Å": {"In–In": 3.89}, "lowest_mixture_of_other_formulas": [{"formula": "CaNi3", "space_group": "R-3m", "share_of_atoms": 0.533, "formation_energy_eV_per_atom": -0.115, "structure_is_from": "the Materials Project"}, {"formula": "CaIn", "space_group": "I4/mmm", "share_of_atoms": 0.267, "formation_energy_eV_per_atom": -0.586, "structure_is_from": "the Materials Project"}, {"formula": "Ca2In", "space_group": "Pnma", "share_of_atoms": 0.2, "formation_energy_eV_per_atom": -0.468, "structure_is_from": "the Materials Project"}], "energy_above_that_mixture_meV_per_atom": 72}, "notes_on_the_results": {"notes": ["Its moments are too faint for the states to be ranked, so the kind of order isn't decided.", "Another structure of this formula, one built by analogy with a form of Ca₂Pd₂In, in space group C2/c, lies 39 meV per atom below the crystal. That structure has a formation energy of −0.279 eV per atom and 20.8 Å³ per atom, and is listed with 10 atoms in its primitive cell. On its own mesh of k-points, that structure's gap is zero in r²SCAN.", "DFT often gives a metal weak moments that the real one lacks, so this one's may not be real."]}, "run_times": {"relaxation_and_ground_state": ["The learned potential PET-OMat, first guess at the structure, which DFT may not use (5 atoms): 9 s on 4 vCPUs (Intel Xeon).", "r²SCAN single point, 13 runs: from 12 s (5 atoms, 288 k-points, spin-polarised, light settings) to 93 s (5 atoms, 864 k-points, spin-polarised) on 4 vCPUs (Intel Xeon), summing to 7.5 min.", "r²SCAN single point, 4 runs (10 atoms, 144 k-points, spin-polarised, light settings): 8 to 13 s each on 16 vCPUs (Intel Xeon), summing to 44 s.", "r²SCAN relaxation, 2 runs (5 atoms, spin-polarised): 22 s (400 k-points, 6 steps) and 41 s (864 k-points, 4 steps) on 16 vCPUs (Intel Xeon).", "r²SCAN single point with band energies (5 atoms, 864 k-points, bands at 351 k-points, spin-polarised): 24 s on 16 vCPUs (Intel Xeon).", "Together these used 65 vCPU-minutes."]}}